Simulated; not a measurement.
{"formula": "KCa(NH2)3", "space_group": "P2_1/c", "property": "surface energy and band edges", "of": {"face": "(1 0 0)", "termination": "half a plane of H, with half a plane of H at 0.65 Å and N at 0.87 Å beneath it as cut"}, "method": {"name": "r²SCAN on a slab, with HSE06 for the band edges that are marked so", "program": "dft", "known_error": "In our tests on ten faces, ionisation energies were on average 0.4 eV off in HSE06 and 0.8 in r²SCAN, and up to 1.1 and 1.7 too low (MgO), and seven faces' affinities 0.3 and 0.4 eV off on average, and up to 0.9 and 1.2; the surface energy is untested."}, "notes": ["The cut isn't flat, but goes round some atoms.", "The cut breaks 5.2 K–N (2.96 Å) bonds per nm², for the two new faces together.", "The slab is bare and stoichiometric. A learned potential (PET-OMat) chose its cut and starting positions, from which r²SCAN relaxed it, with its middle held. A reconstruction may have been missed.", "The remaining notes are on the crystal's structure and ground state.", "The gap in r²SCAN is typically 20 to 30% too narrow, by our tests."], "caution": "Some of these results are doubtful; see the notes after them.", "values": {"surface_energy_J_per_m2": 0.13, "ionisation_energy_eV": 3.85, "electron_affinity_eV": 1.11, "ionisation_energy_hse06_eV": 4.46, "electron_affinity_hse06_eV": 0.85, "gap_at_face_eV": 2.74, "tensile_surface_stress_averaged_over_directions_N_per_m": 0.2, "outer_atoms_move_out_from_slab_middle_A": {"H": -0.07}}, "structure": {"cell": {"a": 6.638, "b": 11.503, "c": 6.643, "beta": 107.51}, "sites": [["K", "4e", 0.2485, 0.088, 0.1132], ["Ca", "4e", 0.3389, 0.7382, 0.5857], ["N", "4e", 0.0917, 0.6644, 0.7643], ["N", "4e", 0.303, 0.5895, 0.3132], ["N", "4e", 0.4011, 0.1711, 0.567], ["H", "4e", 0.0557, 0.5921, 0.8355], ["H", "4e", 0.0462, 0.2106, 0.7732], ["H", "4e", 0.1453, 0.5902, 0.2318], ["H", "4e", 0.2477, 0.1626, 0.5658], ["H", "4e", 0.3457, 0.5088, 0.2773], ["H", "4e", 0.4468, 0.0863, 0.5638]], "relaxed_in": "r²SCAN", "starting_structure": "a calculated one from the Materials Project", "slab": {"atoms": 132, "thickness_A": 19.0, "surface_cell": {"a": 6.64, "b": 11.5, "gamma": 90.0}}}, "ground_state": {"method": "r²SCAN", "program": "dft", "energy_above_hull_meV_per_atom": 0, "magnetic_order": "none"}, "notes_on_the_results": {"notes": ["The face is weakly bound and r²SCAN lacks long-range dispersion forces, so its surface energy may be too low."]}, "run_times": {"this_property": ["The learned potential PET-OMat, first guess at the structure, which DFT may not use (44 atoms): 18 s on 4 vCPUs (AMD EPYC).", "The learned potential PET-OMat, screening and relaxations of candidate slabs, 4 runs: from 2.8 min (at most 128 atoms, 1 face) to 31 min (at most 200 atoms, 10 faces) on 16 vCPUs (AMD EPYC), summing to 47 min.", "r²SCAN relaxation in a fixed cell, 8 runs (cell with vacuum): from 20 s (44 atoms, 9 k-points, 8 steps) to 94 s (132 atoms, 6 k-points, 11 steps) on 16 vCPUs (AMD EPYC), summing to 6.2 min.", "r²SCAN single point, 13 runs: from 9 s (44 atoms, 32 k-points) to 45 s (132 atoms, 8 k-points, cell with vacuum) on 16 vCPUs (AMD EPYC), summing to 5.2 min.", "r²SCAN single point (44 atoms, 4 k-points, cell with vacuum): 16 s on 4 vCPUs (AMD EPYC).", "r²SCAN single point with band energies, 4 runs (cell with vacuum): from 41 s (88 atoms, 16 k-points, bands at 20 k-points) to 72 s (132 atoms, 8 k-points, bands at 14 k-points) on 16 vCPUs (AMD EPYC), summing to 4.1 min.", "r²SCAN single point with band energies, 2 runs (44 atoms, bands at 1 k-point): 17 s (20 k-points) and 19 s (18 k-points) on 4 vCPUs (Intel Xeon).", "HSE06 single point with band energies (44 atoms, 18 k-points, bands at 1 k-point): 21 s on 16 vCPUs (AMD EPYC).", "HSE06 single point, 3 runs (4 k-points, cell with vacuum): from 18 s (44 atoms) to 72 s (88 atoms) on 16 vCPUs (AMD EPYC), summing to 2.5 min.", "Together these used 18 vCPU-hours.", "These runs were for 4 cuts of its faces together."]}}